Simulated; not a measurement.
{"subject": "Diffusion of W in place of Si, with one Si vacancy, along the Σ11 (113)[1-10] symmetric tilt boundary of NiSi2 (fluorite)", "series": ["Vacancies, alone or with a guest, diffusing along the Σ11 (113)[1-10] symmetric tilt boundary of NiSi2 (fluorite), in which the moving element changes", "Diffusion of W in place of Si, with one Si vacancy, along grain boundaries of NiSi2 (fluorite), in which the boundary changes"], "method": "Plane-wave PAW r²SCAN, at a cutoff of 480 eV, with no spin–orbit coupling, zero-point energy, tunnelling or entropy. The periodic cell has 126 sites and one defect, 8.5 Å from its images. Its size is fixed, as are the atoms at its second boundary, 11.7 Å away. The perfect crystal's cell has 96 sites, and meshes that are about as dense. A learned potential proposed the defect's forms and the hops between them, some of several atoms at once, within about 4.5 Å of the boundary. An optimiser of ours then relaxed on r²SCAN's forces the forms that might be lowest, and the forms and saddles of the lowest routes, aiming at 0.03 eV/Å, on 5 k-points and with a Gaussian smearing of 0.25 eV. Those runs had no spin. It passed by those of the host's hops that the potential, corrected by the case's DFT results, put about 0.3 eV or more under their route's top. Hops in which atoms pass from site to site in a ring round the cell, or that take an antisite about half its width from the rest of the defect, were left out. Each relaxed hop was traced from end to end, in steps that move no atom by more than about 1 Å, so a short one may have no points but its ends and its top. No frequencies were calculated. Each energy is a single point on 35 k-points, with a search for lower electronic states, extrapolated from a smearing of 0.15 eV. There the program solves a few k-points and interpolates to the rest, and the search's trials take a coarser mesh. The other methods are such single points on r²SCAN's deciding structures, on 35 k-points, scaled to their own volume of NiSi2: PBEsol (360 eV, lengths × 1.0007) and RPBE (360 eV, lengths × 1.0174). Lengths, charges and moments are r²SCAN's. A route is a chain of hops that carries W on without end, at least partly along the named direction, and its migration barrier is its highest point over that defect's lowest form. A guest and its vacancy or extra atom travel together, within about half the cell's width, so routes on which they part are left out. Of the host's atoms only Si was sent from site to site, so forms and routes with antisites weren't sought, though any that turned up count. They could raise or lower the barrier. Each migration barrier counts from the lowest state in its own cell, so where the boundary binds the mover it can have a higher one than the crystal and still carry more.", "known_errors": "In random cases without a gap, a second search, twice as hard and on another potential, changed the easiest direction's value by 0.03 eV on average (2% of the mean value), and by over 0.1 eV in 4 of 32, and the other direction's by 0.02 eV on average (1% of the mean value), and by over 0.1 eV in 3 of 32. In tests, mostly of metals' grain boundaries, a new search in a cell of about twice the area changed the easiest direction's value by 0.15 eV on average (8% of the mean value), and by over 0.1 eV in 7 of 12, and the other direction's by 0.13 eV on average (6% of the mean value), and by over 0.1 eV in 3 of 11. One ordered boundary or interface at 0 K isn't a real one, which is more disordered and has many routes. ", "lab_check": "Too few measurements could be compared to pass or fail our migration barriers in conducting compounds. The mean error of r²SCAN was 1.56 eV for 3 loosely measured activation energies of guests in films of TiN (205% of their size, with all of ours too high). Such measurements disagree widely, and a film may have open gaps between its grains.", "clean_boundary": {"method": "r²SCAN", "crystal": "fluorite", "sigma": 11, "disorientation_deg": 50.48, "energy_J_m2": 0.734, "excess_volume_A": 0.31, "work_of_separation_J_m2": 2.15, "roomiest_hole_radius_A": 2.31, "roomiest_hole_radius_in_the_bulk_A": 2.33, "repeat_in_coincidence_cells": 1, "found_by": "A search of 2,707 trials on interatomic potentials, ranked by the learned PET-MAD, varied the grains' slide, the boundary's number of atoms and its repeat, at the crystal's composition. r²SCAN relaxed the lowest candidates, and this is the lowest of those that ended soundly, or the simplest that ties with it.", "parted_faces": "That work of separation is to the faces that its cut leaves. "}, "in_the_perfect_crystal": [{"defect": "W in place of Si, with one Si vacancy", "searched": {"PET-MAD": {"starts": 109, "forms": 15, "paths": 63}, "r²SCAN": {"forms": 2, "paths": 1}}, "forms": [{"form": "A", "W": {"neighbours_A": {"Si": [2.45, 2.45, 2.45, 2.45, 2.45, 2.45], "Ni": [2.77, 2.77, 2.77, 2.77, 2.77, 2.77]}, "next_atom_beyond_those_A": 4.39, "Voronoi_volume_A3": 13.5, "from_the_nearest_Si_site_A": 2.33, "Bader_charge_e": 0.34}, "emptiest_Si_site_before_it_was_emptied": {"neighbours_A": {"Ni": [2.33, 2.33, 2.33, 2.33], "Si": [2.69, 2.69, 2.69, 2.69, 2.69, 2.69]}, "next_atom_beyond_those_A": 3.81, "Voronoi_volume_A3": 14.0}, "nearest_atom_to_that_site_now_A": 2.33, "W_to_that_A": 2.33, "over_the_lowest_form_eV": {"r²SCAN": 0.0}}, {"form": "B", "W": {"neighbours_A": {"Ni": [2.4, 2.4, 2.47, 2.47], "Si": [2.67, 2.68, 2.68, 2.68, 2.69]}, "next_atom_beyond_those_A": 3.7, "Voronoi_volume_A3": 15.9, "from_the_nearest_Si_site_A": 0.06, "Bader_charge_e": 0.72}, "emptiest_Si_site_before_it_was_emptied": {"neighbours_A": {"Ni": [2.33, 2.33, 2.33, 2.33], "Si": [2.69, 2.69, 2.69, 2.69, 2.69, 2.69]}, "next_atom_beyond_those_A": 3.81, "Voronoi_volume_A3": 14.0}, "nearest_atom_to_that_site_now_A": 2.44, "W_to_that_A": 2.63, "over_the_lowest_form_eV": {"r²SCAN": 1.31}}], "main_hops": [{"hop": 1, "between_forms": ["B", "B"], "atoms_that_move_A": [["W", 2.57]], "W_at_the_top": {"neighbours_A": {"Ni": [2.34, 2.34]}, "next_atom_beyond_those_A": 2.91, "Voronoi_volume_A3": 17.5, "Bader_charge_e": 0.8}, "top_over_its_two_ends_eV": {"r²SCAN": [1.18, 1.18]}, "top_over_the_lowest_form_eV": {"r²SCAN": 2.48}}], "lowest_route_in_any_direction": {"hops_in_a_repeat": 6, "repeat_A": 3.8, "highest_hop": 1, "migration_barrier_eV": {"r²SCAN": 2.48, "PBEsol": 2.29, "RPBE": 2.43}}}], "at_the_boundary": [{"defect": "W in place of Si, with one Si vacancy", "searched": {"PET-MAD": {"starts": 538, "forms": 300, "paths": 832}, "r²SCAN": {"forms": 41, "paths": 25, "further_tops_looked_at": 32}}, "forms": [{"form": "A", "W": {"height_A": 0.0, "neighbours_A": {"Ni": [2.47, 2.6, 2.6, 2.84, 2.84], "Si": [2.68, 2.75, 2.75, 2.83, 2.9, 2.9, 3.23, 3.23]}, "next_atom_beyond_those_A": 3.98, "Voronoi_volume_A3": 16.7, "from_the_nearest_Si_site_A": 0.47, "Bader_charge_e": 0.78}, "emptiest_Si_site_before_it_was_emptied": {"height_A": 0.0, "neighbours_A": {"Ni": [2.37, 2.37, 2.4], "Si": [2.4, 2.45, 2.66, 2.66]}, "next_atom_beyond_those_A": 3.23, "Voronoi_volume_A3": 14.8}, "nearest_atom_to_that_site_now_A": 1.56, "W_to_that_A": 4.27, "host_atoms_well_off_their_sites": 3, "over_the_lowest_form_eV": {"r²SCAN": 0.0}}, {"form": "B", "W": {"height_A": 1.16, "neighbours_A": {"Ni": [2.39, 2.45, 2.49, 2.5], "Si": [2.52, 2.58, 2.71, 2.74, 2.79, 2.8]}, "next_atom_beyond_those_A": 3.69, "Voronoi_volume_A3": 14.8, "from_the_nearest_Si_site_A": 0.19, "Bader_charge_e": 0.68}, "emptiest_Si_site_before_it_was_emptied": {"height_A": 0.0, "neighbours_A": {"Ni": [2.29, 2.29, 2.5], "Si": [2.4, 2.45, 2.54, 2.54]}, "next_atom_beyond_those_A": 3.35, "Voronoi_volume_A3": 15.3}, "nearest_atom_to_that_site_now_A": 2.12, "W_to_that_A": 3.44, "over_the_lowest_form_eV": {"r²SCAN": 1.37}}, {"form": "C", "W": {"height_A": 2.43, "neighbours_A": {"Si": [2.45, 2.47, 2.48, 2.51, 2.51, 2.53, 2.71], "Ni": [2.67, 2.7, 2.75, 2.83, 2.83, 2.83]}, "next_atom_beyond_those_A": 4.18, "Voronoi_volume_A3": 13.0, "from_the_nearest_Si_site_A": 2.24, "Bader_charge_e": 0.35}, "emptiest_Si_site_before_it_was_emptied": {"height_A": 1.33, "neighbours_A": {"Ni": [2.34, 2.35, 2.38, 2.41], "Si": [2.6, 2.66, 2.66, 2.74, 2.76]}, "next_atom_beyond_those_A": 3.23, "Voronoi_volume_A3": 14.8}, "nearest_atom_to_that_site_now_A": 2.24, "W_to_that_A": 2.24, "host_atoms_well_off_their_sites": 1, "over_the_lowest_form_eV": {"r²SCAN": 1.58}}, {"form": "D", "W": {"height_A": 1.25, "neighbours_A": {"Ni": [2.39, 2.39, 2.43, 2.44], "Si": [2.62, 2.66, 2.67, 2.72, 2.76, 2.82]}, "next_atom_beyond_those_A": 3.39, "Voronoi_volume_A3": 14.2, "from_the_nearest_Si_site_A": 0.16, "Bader_charge_e": 0.74}, "emptiest_Si_site_before_it_was_emptied": {"height_A": 0.0, "neighbours_A": {"Ni": [2.37, 2.37, 2.4], "Si": [2.4, 2.45, 2.66, 2.66]}, "next_atom_beyond_those_A": 3.23, "Voronoi_volume_A3": 14.8}, "nearest_atom_to_that_site_now_A": 1.7, "W_to_that_A": 4.69, "host_atoms_well_off_their_sites": 1, "over_the_lowest_form_eV": {"r²SCAN": 1.67}}, {"form": "E", "W": {"height_A": 1.18, "neighbours_A": {"Si": [2.35, 2.39, 2.4, 2.41, 2.54], "Ni": [2.59, 2.68, 2.72, 2.9, 2.94]}, "next_atom_beyond_those_A": 3.39, "Voronoi_volume_A3": 14.5, "from_the_nearest_Si_site_A": 1.94, "Bader_charge_e": 0.28}, "emptiest_Si_site_before_it_was_emptied": {"height_A": 0.0, "neighbours_A": {"Ni": [2.37, 2.37, 2.4], "Si": [2.4, 2.45, 2.66, 2.66]}, "next_atom_beyond_those_A": 3.23, "Voronoi_volume_A3": 14.8}, "nearest_atom_to_that_site_now_A": 2.24, "W_to_that_A": 2.62, "over_the_lowest_form_eV": {"r²SCAN": 2.09}}], "main_hops": [{"hop": 1, "between_forms": ["one that isn't listed", "one that isn't listed"], "atoms_that_move_A": [["Si", 2.0], ["Si", 0.87]], "Si_at_the_top": {"height_A": 0.98, "neighbours_A": {"Ni": [2.17, 2.2]}, "next_atom_beyond_those_A": 2.68, "Voronoi_volume_A3": 18.2, "Bader_charge_e": 0.45}, "top_over_the_lowest_form_eV": {"r²SCAN": 2.21}}, {"hop": 2, "between_forms": ["one that isn't listed", "one that isn't listed"], "atoms_that_move_A": [["Si", 1.99], ["Si", 0.85]], "Si_at_the_top": {"height_A": 0.97, "neighbours_A": {"Ni": [2.17, 2.19]}, "next_atom_beyond_those_A": 2.7, "Voronoi_volume_A3": 18.3, "Bader_charge_e": 0.46}, "top_over_the_lowest_form_eV": {"r²SCAN": 2.22}}, {"hop": 3, "between_forms": ["one that isn't listed", "one that isn't listed"], "atoms_that_move_A": [["W", 2.33], ["Si", 0.89], ["Si", 0.87]], "W_at_the_top": {"height_A": 1.48, "neighbours_A": {"Ni": [2.41, 2.58, 2.83, 2.9], "Si": [2.46, 2.59, 2.67, 2.7, 2.77, 2.79, 2.87]}, "next_atom_beyond_those_A": 3.4, "Voronoi_volume_A3": 15.2, "Bader_charge_e": 0.56, "moment_muB": 0.33}, "top_over_the_lowest_form_eV": {"r²SCAN": 2.25}}, {"hop": 4, "between_forms": ["C", "B"], "atoms_that_move_A": [["W", 2.32]], "W_at_the_top": {"height_A": 1.49, "neighbours_A": {"Ni": [2.41, 2.58, 2.83, 2.9], "Si": [2.46, 2.59, 2.68, 2.71, 2.77, 2.78, 2.9]}, "next_atom_beyond_those_A": 3.39, "Voronoi_volume_A3": 15.2, "Bader_charge_e": 0.56, "moment_muB": 0.35}, "top_over_its_two_ends_eV": {"r²SCAN": [0.69, 0.9]}, "top_over_the_lowest_form_eV": {"r²SCAN": 2.27}}, {"hop": 5, "between_forms": ["D", "E"], "atoms_that_move_A": [["Si", 2.59], ["W", 2.19], ["Si", 1.0]], "W_at_the_top": {"height_A": 0.84, "neighbours_A": {"Si": [2.42, 2.49, 2.5, 2.52, 2.53, 2.59], "Ni": [2.62, 2.64, 2.65]}, "next_atom_beyond_those_A": 3.26, "Voronoi_volume_A3": 14.4, "Bader_charge_e": 0.32}, "top_over_its_two_ends_eV": {"r²SCAN": [1.21, 0.79]}, "top_over_the_lowest_form_eV": {"r²SCAN": 2.88}}], "lowest_route_along_[1-10]": {"highest_hop": 4, "migration_barrier_eV": {"r²SCAN": 2.27, "PBEsol": 1.98, "RPBE": 1.75}}, "lowest_route_along_[33-2]": {"highest_hop": 5, "migration_barrier_eV": {"r²SCAN": 2.88, "PBEsol": 2.7, "RPBE": 2.2}}}], "result": {"in the perfect crystal": {"migration_barrier_eV": {"r²SCAN": 2.48, "PBEsol": 2.29, "RPBE": 2.43}}, "along [1-10]": {"migration_barrier_eV": {"r²SCAN": 2.27, "PBEsol": 1.98, "RPBE": 1.75}}, "along [33-2]": {"migration_barrier_eV": {"r²SCAN": 2.88, "PBEsol": 2.7, "RPBE": 2.2}}, "segregation_energy_eV_negative_if_bound": {"r²SCAN": -0.61, "PBEsol": -0.72, "RPBE": -0.54}, "easiest_top_over_the_lowest_state_in_the_perfect_crystal_eV": {"r²SCAN": 1.65, "PBEsol": 1.26, "RPBE": 1.2}, "easiest_direction_less_the_perfect_crystal_eV": {"r²SCAN": -0.22, "PBEsol": -0.31, "RPBE": -0.68}, "agreement": "The methods agree on the sign. In r²SCAN, PBEsol and RPBE the migration barrier is lower along the boundary. They span 0.46 eV, or 68% of the largest.", "with_the_segregation_energy_counted": {"about": "That difference plus the segregation energy is the change in the activation energy of the flux that this defect carries, while it's dilute and in equilibrium with the perfect crystal. A strongly bound one soon fills its sites, and then gains less. Another defect may carry more.", "easiest_direction_less_the_perfect_crystal_eV": {"r²SCAN": -0.83, "PBEsol": -1.03, "RPBE": -1.23}, "agreement": "The methods agree on the sign. In r²SCAN, PBEsol and RPBE that flux has a lower activation energy along the boundary. They span 0.40 eV, or 33% of the largest."}, "log10_rates": {"about": "The common logarithm of (kT/h) exp(−E/kT), per second, with that migration barrier as E. The prefactor is assumed, and entropies and correlation are left out, so it may be off by a few powers of ten. It's for a defect that is already there.", "at_100_C": {"easiest direction": {"r²SCAN": -17.8, "PBEsol": -13.9, "RPBE": -10.7, "spread": 7.1}, "perfect crystal": {"r²SCAN": -20.6, "PBEsol": -18.0, "RPBE": -19.9, "spread": 2.6}}, "at_400_C": {"easiest direction": {"r²SCAN": -3.8, "PBEsol": -1.7, "RPBE": 0.0, "spread": 3.8}, "perfect crystal": {"r²SCAN": -5.4, "PBEsol": -4.0, "RPBE": -5.0, "spread": 1.4}}}}, "structures": {"of": "W in place of Si, with one Si vacancy, at the boundary, relaxed in r²SCAN", "cell_A": [[5.7128, -6.3158, 0.0], [5.7128, 6.3158, 0.0], [0.0, 0.0, 23.3645]], "boundary_at_z_A": 11.68, "symbols": "Ni Ni Ni Ni Ni Ni Ni Ni Ni Si Si Si Si Si Si Si Si Si Si Si Si Ni Ni Ni Ni Ni Ni Ni Ni Ni Ni Ni Ni Ni Ni Ni Ni Ni Ni Ni Ni Ni Ni Ni Ni Ni Ni Ni Ni Ni Ni Ni Ni Ni Si Si Si Si Si Si Si Si Si Si Si Si Si Si Si Si Si Si Si Si Si Si Si Si Si Si Si Si Si Si Si Si Si Si Si Si Si Si Si Si Si Si Si Si Si Si Si Si Si Si Si Si Si Si Si Si Si Si Si Si Si Si Si Si Si Si Si Si Si Si W", "lowest_form_A": [[1.74, 0.5, 0.0], [1.96, 3.96, 1.94], [1.96, 3.96, 21.42], [5.55, 0.5, 0.0], [5.77, 3.96, 1.94], [5.77, 3.96, 21.42], [9.36, 0.5, 0.0], [9.58, 3.96, 1.94], [9.58, 3.96, 21.42], [1.29, 2.95, 0.0], [3.23, 4.45, 0.0], [5.58, 6.23, 1.33], [5.58, 6.23, 22.03], [5.1, 2.95, 0.0], [7.04, 4.45, 0.0], [9.38, 6.23, 1.33], [9.38, 6.23, 22.03], [8.91, 2.95, 0.0], [10.85, 4.45, 0.0], [13.19, 6.23, 1.33], [13.19, 6.23, 22.03], [3.79, 1.08, 3.37], [3.81, 4.6, 5.16], [1.9, 1.71, 6.58], [1.9, 5.22, 8.34], [3.72, 2.35, 9.79], [3.83, 5.86, 11.68], [3.71, 2.35, 13.58], [1.9, 5.22, 15.02], [1.9, 1.71, 16.78], [3.81, 4.6, 18.2], [3.79, 1.08, 20.0], [7.6, 1.08, 3.36], [7.62, 4.59, 5.15], [5.7, 1.71, 6.58], [5.71, 5.2, 8.37], [7.63, 2.3, 9.81], [7.52, 5.65, 11.68], [7.62, 2.3, 13.56], [5.71, 5.2, 14.99], [5.7, 1.71, 16.79], [7.61, 4.59, 18.21], [7.6, 1.08, 20.0], [11.41, 1.08, 3.37], [11.42, 4.6, 5.16], [9.51, 1.72, 6.57], [9.5, 5.23, 8.37], [11.5, 2.32, 9.68], [11.34, 5.59, 11.68], [11.5, 2.32, 13.68], [9.5, 5.23, 14.99], [9.5, 1.72, 16.8], [11.42, 4.59, 18.2], [11.41, 1.08, 20.0], [1.87, 1.62, 2.1], [3.84, 3.44, 3.08], [1.9, 5.12, 3.88], [1.9, 0.53, 4.59], [3.8, 2.28, 5.38], [1.91, 4.02, 6.34], [3.82, 5.77, 7.14], [3.81, 1.18, 7.86], [1.92, 2.91, 8.65], [3.78, 4.72, 9.63], [0.01, 0.15, 10.4], [4.34, 3.43, 11.68], [0.01, 0.15, 12.97], [3.78, 4.72, 13.74], [1.91, 2.91, 14.71], [3.81, 1.18, 15.51], [3.81, 5.77, 16.22], [1.91, 4.02, 17.03], [3.8, 2.28, 17.98], [1.89, 0.53, 18.77], [1.9, 5.13, 19.49], [3.84, 3.43, 20.29], [1.86, 1.62, 21.27], [5.67, 1.62, 2.1], [7.64, 3.44, 3.07], [5.71, 5.12, 3.87], [5.7, 0.53, 4.59], [7.6, 2.28, 5.38], [5.72, 4.02, 6.36], [7.61, 5.75, 7.14], [7.61, 1.17, 7.86], [5.69, 2.85, 8.7], [7.61, 4.61, 9.63], [3.77, 0.08, 10.44], [9.04, 1.86, 11.68], [6.81, 3.34, 11.68], [3.76, 0.08, 12.93], [7.61, 4.61, 13.74], [5.69, 2.85, 14.66], [7.6, 1.17, 15.51], [7.6, 5.75, 16.23], [5.71, 4.01, 17.0], [7.6, 2.28, 17.99], [5.7, 0.53, 18.77], [5.71, 5.12, 19.49], [7.64, 3.43, 20.29], [5.67, 1.62, 21.27], [9.48, 1.62, 2.1], [11.45, 3.44, 3.08], [9.52, 5.12, 3.87], [9.51, 0.54, 4.59], [11.42, 2.28, 5.38], [9.51, 4.03, 6.36], [11.41, 5.77, 7.15], [11.41, 1.14, 7.81], [9.52, 2.86, 8.68], [11.41, 4.64, 9.58], [7.52, 0.04, 10.42], [11.18, 3.23, 11.68], [7.52, 0.04, 12.94], [11.41, 4.64, 13.78], [9.52, 2.86, 14.69], [11.41, 1.14, 15.56], [11.41, 5.77, 16.22], [9.51, 4.03, 17.0], [11.41, 2.28, 17.99], [9.51, 0.53, 18.78], [9.52, 5.12, 19.49], [11.45, 3.44, 20.29], [9.48, 1.62, 21.27], [2.02, 1.8, 11.68]], "top_of_the_easiest_route_A": [[1.74, 0.5, 0.0], [1.96, 3.96, 1.94], [1.96, 3.96, 21.42], [5.55, 0.5, 0.0], [5.77, 3.96, 1.94], [5.77, 3.96, 21.42], [9.36, 0.5, 0.0], [9.58, 3.96, 1.94], [9.58, 3.96, 21.42], [1.29, 2.95, 0.0], [3.23, 4.45, 0.0], [5.58, 6.23, 1.33], [5.58, 6.23, 22.03], [5.1, 2.95, 0.0], [7.04, 4.45, 0.0], [9.38, 6.23, 1.33], [9.38, 6.23, 22.03], [8.91, 2.95, 0.0], [10.85, 4.45, 0.0], [13.19, 6.23, 1.33], [13.19, 6.23, 22.03], [3.76, 1.1, 3.34], [3.78, 4.62, 5.16], [1.81, 1.77, 6.49], [1.84, 5.26, 8.31], [3.53, 2.26, 9.74], [3.96, 5.71, 11.66], [3.77, 2.3, 13.67], [1.98, 5.17, 15.03], [1.95, 1.67, 16.82], [3.86, 4.58, 18.21], [3.82, 1.07, 20.01], [7.57, 1.09, 3.36], [7.57, 4.62, 5.11], [5.64, 1.75, 6.55], [5.65, 5.2, 8.37], [7.47, 2.33, 9.78], [8.0, 5.46, 11.88], [7.64, 2.25, 13.64], [5.78, 5.19, 15.0], [5.75, 1.68, 16.81], [7.66, 4.57, 18.22], [7.62, 1.08, 20.0], [11.36, 1.1, 3.35], [11.38, 4.64, 5.14], [9.44, 1.75, 6.56], [9.4, 5.31, 8.29], [11.21, 2.62, 9.56], [11.52, 6.0, 11.7], [11.59, 2.22, 13.58], [9.64, 5.14, 15.08], [9.57, 1.68, 16.81], [11.49, 4.57, 18.24], [11.43, 1.07, 20.01], [1.84, 1.63, 2.09], [3.83, 3.46, 3.07], [1.88, 5.14, 3.87], [1.85, 0.56, 4.55], [3.74, 2.31, 5.35], [1.85, 4.07, 6.31], [3.76, 5.8, 7.15], [3.7, 1.22, 7.76], [1.78, 2.94, 8.6], [3.73, 4.62, 9.59], [2.07, 1.65, 12.3], [4.26, 3.29, 11.65], [0.23, -0.08, 12.8], [3.89, 4.64, 13.74], [1.92, 2.88, 14.78], [3.87, 1.11, 15.56], [3.88, 5.74, 16.22], [1.96, 3.99, 17.05], [3.85, 2.26, 18.0], [1.92, 0.5, 18.8], [1.94, 5.12, 19.5], [3.85, 3.42, 20.3], [1.88, 1.62, 21.27], [5.66, 1.63, 2.09], [7.63, 3.44, 3.06], [5.67, 5.14, 3.86], [5.66, 0.56, 4.58], [7.54, 2.31, 5.36], [5.68, 4.06, 6.37], [7.51, 5.83, 7.1], [7.53, 1.2, 7.84], [5.54, 2.86, 8.71], [7.57, 4.63, 9.7], [3.88, 0.1, 10.39], [6.27, 1.95, 11.76], [8.49, 3.14, 11.69], [4.01, 0.03, 13.1], [7.75, 4.52, 13.88], [5.76, 2.84, 14.71], [7.67, 1.11, 15.56], [7.69, 5.72, 16.22], [5.76, 3.99, 17.02], [7.66, 2.26, 17.99], [5.73, 0.51, 18.79], [5.75, 5.12, 19.49], [7.65, 3.42, 20.3], [5.69, 1.62, 21.27], [9.45, 1.63, 2.09], [11.44, 3.45, 3.07], [9.48, 5.15, 3.85], [9.47, 0.56, 4.59], [11.34, 2.33, 5.35], [9.46, 4.07, 6.31], [11.35, 5.8, 7.14], [11.34, 1.16, 7.83], [9.3, 3.01, 8.6], [11.36, 4.82, 9.66], [7.74, 0.08, 10.38], [10.51, 1.72, 11.57], [7.77, 0.02, 12.98], [11.54, 4.58, 13.63], [9.63, 2.81, 14.66], [11.48, 1.12, 15.54], [11.52, 5.72, 16.24], [9.59, 3.97, 17.05], [11.46, 2.26, 18.0], [9.54, 0.51, 18.78], [9.56, 5.11, 19.49], [11.46, 3.42, 20.31], [9.5, 1.62, 21.27], [1.18, 0.76, 10.2]]}, "run_times": ["search for forms and paths on the learned potential PET-MAD (125 atoms): 4,838 s on 16 vCPUs (Intel Xeon).", "r²SCAN relaxations of forms, paths and saddles in the DFT code, 22 runs (125 atoms): 18 to 198 s each on one H100.", "force constants on the learned potential PET-MAD, from which DFT's optimiser starts, 16 runs (125 atoms): 34 to 433 s each on 8 vCPUs (AMD EPYC, Intel Xeon).", "search for forms and paths on the learned potential PET-MAD, 21 runs (95 to 125 atoms): 3 to 1,996 s each on 8 vCPUs (AMD EPYC, Intel Xeon).", "r²SCAN single point, with a search for lower electronic states, in the DFT code, 11 runs (95 to 125 atoms): 31 to 46 s each on one H100.", "PBEsol stresses of the perfect crystal, for its lattice, in the DFT code (3 atoms): 6 s on 16 vCPUs (AMD EPYC).", "PBEsol single point, with a search for lower electronic states, in the DFT code, 8 runs (95 to 126 atoms): 212 to 459 s each on 8 vCPUs (AMD EPYC, AMD EPYC 9755).", "RPBE stresses of the perfect crystal, for its lattice, in the DFT code (3 atoms): 6 s on 16 vCPUs (AMD EPYC).", "RPBE single point, with a search for lower electronic states, in the DFT code, 8 runs (95 to 126 atoms): 197 to 550 s each on 8 vCPUs (AMD EPYC, AMD EPYC 9755).", "r²SCAN single point, with a search for lower electronic states, in the DFT code (126 atoms): 26 s on one H200.", "r²SCAN relaxations of forms, paths and saddles in the DFT code, 3 runs (95 atoms): 159 to 326 s each on 8 vCPUs (AMD EPYC 9755).", "r²SCAN single point, with a search for lower electronic states, in the DFT code, in which at least one calculation stopped for want of memory (95 atoms): 948 s on 8 vCPUs (AMD EPYC 9755).", "r²SCAN single point, with a search for lower electronic states, in the DFT code, 3 runs (95 to 96 atoms): 488 to 554 s each on 8 vCPUs (AMD EPYC, AMD EPYC 9755)."]}